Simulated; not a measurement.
{"formula": "Ga2S3", "space_group": "Cc", "property": "relaxed structure and ground state", "method": {"name": "HSEsol", "program": "dft", "in_general": "The crystal is relaxed with density functional theory in a plane-wave PAW code, using HSEsol, a hybrid of PBEsol with a quarter of exact exchange at short range, with spin. DFT starts from a learned potential's guess (PET-MAD or PET-OMat) where that lies near the starting structure, and from the starting structure too where the guess goes far. A few collinear magnetic orders are tried wherever a moment survives, and the relaxation keeps the starting symmetry unless such an order lowers it. All this is at 0 K, for perfectly ordered crystals, without zero-point energy, spin–orbit coupling, a Hubbard U or long-range dispersion forces. Here r²SCAN relaxes each crystal first and searches its magnetic orders. HSEsol then relaxes it again on a coarser k-mesh, and its energy is corrected to the usual mesh by the change that r²SCAN shows between the two. In HSE06, where we tested it, that leaves an error of about 2 meV per atom in an insulator, and up to 20 in a metal. Where both functionals give a crystal no moments and a gap of over 0.15 eV, and r²SCAN shows that the coarser mesh displaces its structure, that is corrected in the same way.", "caveats": ["HSEsol keeps HSE06's screening length, which HSE06's authors chose partly by its agreement with 13 solids' measured band gaps, and this crystal may have been among them."]}, "structure": {"cell": {"a": 11.133, "b": 6.398, "c": 6.994, "beta": 121.11}, "sites": [["Ga", "4a", 0, 0.0668, 0], ["Ga", "4a", 0.159, 0.4028, 0.4906], ["S", "4a", 0.0286, 0.4139, 0.1073], ["S", "4a", 0.2038, 0.0884, 0.6358], ["S", "4a", 0.3628, 0.4099, 0.1159]], "relaxed_in": "HSEsol", "starting_structure": "a measured one from the Crystallography Open Database", "before_relaxation": {"space_group": "Cc", "cell": {"a": 11.107, "b": 6.395, "c": 7.021, "beta": 121.17}, "sites": [["Ga", "4a", 0, 0.0679, 0], ["Ga", "4a", 0.1581, 0.4023, 0.4905], ["S", "4a", 0.0262, 0.416, 0.1072], ["S", "4a", 0.2053, 0.0861, 0.6318], ["S", "4a", 0.3625, 0.4075, 0.1157]]}}, "values": {"volume_Å3_per_atom": 21.32, "density_g_per_cm3": 3.67, "formation_energy_eV_per_atom": -0.798, "band_gap_eV": 2.95, "least_direct_gap_eV": 2.95, "magnetic_order": "none"}, "measured": ["Measured at 294 K: a = 11.107 Å, b = 6.395 Å, c = 7.021 Å and β = 121.17° (Zeitschrift für Kristallographie - New Crystal Structures 216, 327, 2001; COD 8101056). The relaxed volume is the same. In the measured cell, the relaxed fractional coordinates put every atom within 0.04 Å of its measured place."], "notes_on_the_results": {"notes": ["Relaxed Ga₂S₃: space group Cc, 10 atoms in the primitive cell, 21.32 Å³ per atom, 3.67 g/cm³", "Neighbours: Ga1 has 4 S (1 at 2.19, 1 at 2.30 and 2 at 2.31 Å) [GaS₄ tetrahedron, angles 102 to 117°]. Ga2 has 4 S (1 at 2.19, 2 at 2.30 and 1 at 2.32 Å) [GaS₄ tetrahedron, angles 105 to 115°]. S1 has 3 Ga (1 at 2.30, 1 at 2.31 and 1 at 2.32 Å). S2 has 2 Ga at 2.19 Å (106° apart). S3 has 3 Ga (2 at 2.30 and 1 at 2.31 Å). The shortest Ga–Ga distance is 3.50 Å.", "Formation energy: −0.798 eV per atom, from α-Ga (space group Cmce) and orthorhombic S₈ (space group Fddd).", "Magnetism: no moments.", "r²SCAN had relaxed the crystal to 21.97 Å³ per atom.", "Band gap (HSEsol): 2.95 eV, direct, at Γ. On this structure r²SCAN's gap is 2.46 eV, and direct."]}, "run_times": {"this_calculation": ["r²SCAN single point, 4 runs (10 atoms): from 12 s (48 k-points, spin-polarised) to 31 s (200 k-points) on 4 vCPUs, summing to 70 s.", "r²SCAN relaxation (10 atoms, 48 k-points, 5 steps): 12 s on 4 vCPUs (AMD EPYC).", "HSEsol relaxation (10 atoms, 3×3×3 k-mesh, 5 steps): 3.6 min on 16 vCPUs (AMD EPYC).", "r²SCAN single point with band energies (10 atoms, 48 k-points, bands at 108 k-points): 8 s on 16 vCPUs (AMD EPYC).", "r²SCAN single point with band energies (10 atoms, 48 k-points, bands at 5 k-points): 13 s on 4 vCPUs (Intel Xeon).", "HSEsol single point with band energies (10 atoms, 48 k-points, bands at 3 k-points): 52 s on 16 vCPUs (AMD EPYC).", "Together these used 80 vCPU-minutes."]}}